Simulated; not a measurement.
{"formula": "SrNb2O4", "space_group": "Pbcm", "property": "pair of antisites", "of": {"defect": "Nb and Sr on each other's sites", "charge": 0}, "method": {"name": "r²SCAN supercell, relaxed in a fixed cell", "program": "dft", "known_error": "It wasn't checked against measurement; in our tests larger cells changed it by up to 0.52 eV, and may change it by more where the two atoms aren't neighbours or leave their sites."}, "notes": ["Two nearby atoms of unlike elements, from among Nb and Sr, were exchanged in a supercell of 112 atoms that repeats every 11.8 Å, and all atoms were relaxed in the fixed cell.", "Only the neutral defect was calculated, though in a crystal with a gap a charged one may cost less.", "An element's sites are numbered in the order in which the structure lists them.", "The remaining notes are on the crystal's structure and ground state.", "The gap in r²SCAN is typically 20 to 30% too narrow, by our tests."], "structure": {"cell": {"a": 5.092, "b": 12.537, "c": 5.879}, "sites": [["Sr", "4d", 0.1987, 0.0036, 0.25], ["Nb", "4c", 0.3454, 0.25, 0], ["Nb", "4d", 0.1572, 0.7472, 0.25], ["O", "4d", 0.4876, 0.6461, 0.25], ["O", "4d", 0.4886, 0.8507, 0.25], ["O", "8e", 0.0093, 0.1445, 0.5044]], "relaxed_in": "r²SCAN", "starting_structure": "a calculated one from the Materials Project"}, "values": {"energy_to_exchange_two_nearby_atoms_eV": 8.44}, "ground_state": {"method": "r²SCAN", "program": "dft", "energy_above_hull_meV_per_atom": 0, "magnetic_order": "none"}, "notes_on_the_results": {"notes": ["The cheapest pair is Nb1–Sr (3.50 Å), whose exchange takes 8.44 eV.", "The mean distance to the atoms that were nearest to each site goes from 2.14 to 2.38 Å with Sr on Nb1's site (6 O) and from 2.50 to 2.50 Å with Nb on Sr's site (6 O, which end at 2.09 to 3.06 Å). Those atoms are each site's nearest before the swap, and needn't be so afterwards. The only distance that shortens by 0.4 Å or more, to under 3.6 Å, is Nb–O, from 3.78 to 3.37 Å.", "The exchanged atoms' moments: Nb +1.2 μB, against +0.0 on its own site. Each is counted in a sphere whose size follows the atom's shortest bond, so part of a change can come from that. It has a moment of 2.00 μB. The crystal's gap in r²SCAN is 1.34 eV, and the swap leaves 4.0 empty states in it, about 0.6 eV above the valence band (from 0.3 to 0.8 eV in this cell).", "A learned potential (PET-OMat) gave DFT its first guesses, and found no other low minimum by pushing the atoms around this pair, leaving aside any in which it goes back. Also relaxed: Nb2–Sr (3.55 Å), 0.33 eV higher; Nb2–Sr (3.22 Å), 1.28 eV higher."]}, "run_times": {"this_property": ["The learned potential PET-OMat, relaxations of a supercell with an antisite pair (112 atoms, 3 defect positions): 2.1 min on 16 vCPUs (AMD EPYC).", "r²SCAN relaxation in a fixed cell, 6 runs (112 atoms, 6 k-points): from 54 s (5 steps) to 6.2 min (spin-polarised, 13 steps) on 16 vCPUs (AMD EPYC), summing to 18 min.", "r²SCAN single point, 6 runs: from 9 s (28 atoms, 108 k-points) to 7.6 min (112 atoms, 3×3×3 k-mesh, spin-polarised) on 16 vCPUs (AMD EPYC), summing to 15 min.", "r²SCAN single point (28 atoms, 24 k-points): 17 s on 4 vCPUs (AMD EPYC).", "Together these used 9.3 vCPU-hours.", "Its runs, timed or not, include those on the perfect crystal."]}}